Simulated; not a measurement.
{"formula": "Ti3Ir2CuGaAl2", "space_group": "Amm2", "property": "electric field gradients and quadrupole couplings", "method": {"name": "r²SCAN", "program": "dft", "known_error": "These runs use the DFT code's usual PAW data, as the ground state did."}, "notes": ["The gradients are for atoms at rest. Vzz is the tensor's principal value of largest size. A coupling is the size of eQVzz/h, for the isotope's tabulated quadrupole moment Q (Stone, IAEA, INDC(NDS)-0833, 2021). A site's number counts its element's sites in the structure's order.", "Spin–orbit coupling is left out, which can move the gradients at and beside Ir. In our tests it moved some heavy elements' by next to nothing, and Bi's in Bi₂Se₃ by over half.", "The gradients are those of the magnetic state, whose order, uneven filling of the orbitals or slight distortion can give a site a gradient or an asymmetry that the structure's symmetry forbids. Where it makes a site's atoms differ, the largest is given. An NQR line leaves out the hyperfine field of that order, which would split it."], "caution": "Some of these results are doubtful; see the notes after them.", "structure": {"cell": {"a": 2.983, "b": 12.417, "c": 7.189}, "sites": [["Ti", "2a", 0, 0, 0], ["Ti", "4d", 0, 0.1914, 0.4177], ["Ir", "4e", 0.5, 0.1702, 0.1109], ["Cu", "2a", 0, 0, 0.6105], ["Ga", "2b", 0.5, 0, 0.3347], ["Al", "4e", 0.5, 0.1361, 0.7518]], "relaxed_in": "r²SCAN", "starting_structure": "a calculated one from the Open Quantum Materials Database"}, "values": {"sites": {"Ti1": {"Vzz_1e21_V_per_m2": 4.98, "asymmetry": 0.23, "isotope": "49Ti", "quadrupole_coupling_size_MHz": 29.7, "highest_NQR_line_MHz": 6.34}, "Ti2": {"Vzz_1e21_V_per_m2": 4.11, "asymmetry": 0.12, "isotope": "49Ti", "quadrupole_coupling_size_MHz": 24.6, "highest_NQR_line_MHz": 5.25}, "Ir": {"Vzz_1e21_V_per_m2": 19.9, "asymmetry": 0.36, "Vzz_axis": "along a", "isotope": "191Ir", "quadrupole_coupling_size_MHz": 392, "highest_NQR_line_MHz": 200}, "Cu": {"Vzz_1e21_V_per_m2": 2.16, "asymmetry": 0.34, "isotope": "63Cu", "quadrupole_coupling_size_MHz": 11.5, "highest_NQR_line_MHz": 5.85}, "Ga": {"Vzz_1e21_V_per_m2": 6.0, "asymmetry": 0.59, "isotope": "69Ga", "quadrupole_coupling_size_MHz": 24.8, "highest_NQR_line_MHz": 13.1}, "Al": {"Vzz_1e21_V_per_m2": 1.86, "asymmetry": 0.64, "isotope": "27Al", "quadrupole_coupling_size_MHz": 6.59, "highest_NQR_line_MHz": 1.85}}}, "ground_state": {"method": "r²SCAN", "program": "dft", "energy_above_hull_meV_per_atom": 28, "magnetic_order": "ferromagnetic", "kind_of_order_is_decided_in_this_method": false}, "notes_on_the_results": {"notes": ["By Löwdin's projections in the DFT code, Ir's d orbitals hold 8.00 electrons, and dxy + dx²−y² − (dxz + dyz)/2 − dz² is +0.11, with z along the axis of Vzz. These counts move charge from anions to cations, so they compare only between sites with like neighbours, and to about 0.03 electron. A positive imbalance makes Vzz more positive, but uneven p orbitals, which aren't counted, often outweigh it.", "The gradient at Ir is less sure than the known error says.", "At Ti1, Ti2, Cu, Ga and Al, a coarser mesh of k-points may change the gradient by up to a quarter, or by 0.04 × 10²¹ V/m² where it is small.", "The remaining notes are on the crystal's structure and ground state.", "The magnetic order is undecided, since the lowest states are too close to rank with confidence. DFT often gives a metal weak moments that the real one lacks, so this one's may not be real."]}, "run_times": {"this_property": ["r²SCAN single point with electric field gradients (9 atoms, 3,072 k-points, spin-polarised): 4.0 min on 16 vCPUs (Intel Xeon).", "r²SCAN single point with electric field gradients on a coarser k-mesh as a check (9 atoms, 1,440 k-points, spin-polarised): 2.0 min on 16 vCPUs (Intel Xeon).", "r²SCAN single point (9 atoms, 672 k-points, spin-polarised): 52 s on 16 vCPUs (AMD EPYC).", "Together these used 1.8 vCPU-hours."]}}